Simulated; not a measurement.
{"title": "HF breaking the Si–O back bond of (*O)₃Si(CH₃), with a second HF as the proton's relay, on amorphous SiO₂ with 4.1 Si–CH₃ per nm², at site 3", "sort": "cleavage of a back bond", "process": "chemical etching, by neutral molecules or atoms in a vacuum, with no ions, light or solvent", "equation": "(*O)₃Si(CH₃) + HF(g) + HF(g) → (*O)₂SiF(CH₃) + *OH + HF(g)", "notation": "A star marks an atom that is bound to the rest of the solid, a dot a dangling bond, and (g) one molecule or atom in the gas.", "surface": "amorphous SiO₂ with 4.1 Si–CH₃ per nm². The values are those of this slab's site 3 alone, and a glass's other sites can differ widely, even with the same formula.", "molecules": ["HF, hydrogen fluoride"], "series": [{"series": "A molecule breaks one of a surface atom's bonds (the etchant: HF; the surface: amorphous SiO₂ with 4.1 Si–CH₃ per nm²; the site: 3; the bond: to *O (a back bond); the atom's end groups: (CH₃); the atom's bonds to the solid: 3)", "what_changes": "the proton's relay", "here": "HF"}, {"series": "A molecule breaks one of a surface atom's bonds (the etchant: HF; the proton's relay: HF; the atom's end groups: (CH₃); the atom's bonds to the solid: 3; the kind of bond: one to the solid)", "what_changes": "the surface and its site", "here": "amorphous SiO₂ with 4.1 Si–CH₃ per nm²; site 3; (*O)₃Si(CH₃); bond to *O (a back bond)"}], "method": {"slab": "The slab was cut from a glass that the learned potential PET-MAD-S 1.6 quenched from the melt, and that r²SCAN+rVV10 relaxed to zero stress. Its lower part is held, and the cut bonds there are capped with H or OH. That potential chose which silanols to condense, and annealed the top, and r²SCAN+rVV10 then chose among several forms. CH₃ took the place of every silanol's OH, and one Si bears two. For this record DFT relaxed all but the 34 held atoms of the slab's 113 (Si₂₉C₆H₂₄O₅₄), in a periodic cell of 12.05 by 12.04 Å at 91° (1.45 nm²) that is 25 Å high. The cell's sides and the held atoms' places were set beforehand, with our DFT code, another plane-wave PAW code.", "dft": "Plane-wave PAW DFT in VASP 6.6.1, with a cutoff of 500 eV, the Γ point alone, Gaussian smearing of 0.01 eV and a dipole correction. Each gas is one molecule in a box, at the same cutoff. The PAW datasets are VASP's C_GW_new, F_GW_new, H_GW, O_GW_new and Si, whose projectors are applied in real space on slabs. Structures were converged on r²SCAN+rVV10's own forces, to 0.03 eV/Å unless a doubt says otherwise, by our optimiser, in which a learned potential only chooses the next point. Each energy is then a single point from a fresh start, with its total moment held at a whole number. Where a closed shell on a slab had orbitals that polarise easily, or a narrow gap, a start with opposed moments was tried too, and a triplet if that won, if the gap was narrow or, in r²SCAN+rVV10, if one atom had filled and empty levels close together. A molecule with a small gap was tried at other total moments. Other methods began from r²SCAN+rVV10's moments, and on a slab kept an open shell's total. The lowest state is given, and that search can miss a lower one. The values in HSE06-D3(BJ), rev-vdW-DF2 and RPBE are such single points on r²SCAN+rVV10's structures, and not those methods' own minima or saddles. RPBE has no dispersion term, so can put a state that dispersion binds, as it does a large adsorbed molecule, far too high. Short launches in RPBE start each run, seed its spins, and print the charges of r²SCAN+rVV10's orbitals, which they then hold still. Their energies and forces, of which VASP can warn, aren't used. HSE06's exact exchange is on VASP's coarser grid (PRECFOCK = Fast), which by an estimate puts about 1% of such cases off by 0.02 to 0.05 eV, or over 10% of a small value.", "search": "Paths were searched with the potential PET-MAD (PET-MAD-S 1.6, learned from r²SCAN without spin), with D3(BJ) added. From 3 choices of reacting atoms it relaxed 179 poses with the bonds half made, tried to climb from 26 of them to saddles, and drove the bonds from 16 other starts, and found 41 paths, repeats included. 5 of the lowest paths were then tried in DFT. The record gives one that runs downhill from the gas if there is one, and otherwise the lowest, preferring those without side reactions. Each saddle has a negative curvature in DFT, and was followed down on both sides. A lower path, or another reaction altogether, may exist. Any barrier between the gas and the path's start wasn't searched for in DFT. Beside those counts, a second search from 40 new starts, with another learned potential, offered DFT two further paths. The path that is given came from it. The lowest product was also sought by a second search, from new starts. Adsorbed forms were then sought again, by 236 relaxations on PET-MAD, this time also keeping those in which a proton passes to a base. DFT relaxed none of the new forms.", "clusters": "A value “on a cluster” is the slab's in HSE06-D3(BJ), plus the named method's less HSE06-D3(BJ)'s on CH10F2O3Si2, which is cut from each structure around the reacting atoms, with H on its 5 cut bonds. A gas is its own cluster. Those runs are PySCF's, all-electron and scalar-relativistic (X2C), with density fitting and no counterpoise correction. The functionals are in x2c-TZVPPall with added diffuse functions, and the VV10 and rVV10 terms are evaluated on densities that were converged without them. CCSD(T) is on restricted Hartree–Fock orbitals in x2c-TZVPPall, with a frozen core, and without the empty natural orbitals that MP2 and HSE06 hardly fill. MP2 adds those orbitals and the step to x2c-QZVPPall with diffuse functions, without extrapolating. Whatever the cluster leaves out, such as most of a molecule's binding by dispersion, stays the hybrid's. As a test of the cut, the change from r²SCAN+rVV10 to HSE06-D3(BJ) in the barrier differs by 0.05 eV between cluster and slab, or 5% of that value. In six steps of deposition, ωB97M-V's values on a cluster lay a mean 0.07 eV (6%) from its values on the whole slab in our DFT code, mostly binding more, and 0.19 eV (25%) for one adsorption.", "zero_point_terms": "They are harmonic, from the vibrations of 13 atoms at and around the reacting bonds, with all the others held. DFT's are from central differences of 0.03 Å, which soften the turning of an X–H, so that a free H₂'s or HF's reads up to about 200i cm⁻¹. "}, "known_errors": ["Where 17 saddles from the same search were set against experiments, mostly for small molecules on silicon and metals, r²SCAN+rVV10's energy from the gas was off by 0.38 eV on average (70% of their mean size), and too low in 16. Against seven measured activation energies of eliminations from silanes, halodisilanes and germanes in the gas, r²SCAN+rVV10 with zero-point terms was off by 0.18 eV on average (8%), and missed our mark on the changes between like reactions (0.28 eV off, or about 100% of their mean size). On those molecules ωB97M-V (7%) and CCSD(T) (5%) met our marks. The highest step of one atom's removal didn't predict the measured activation energies of eight whole etches of Si and SiO₂, and missed our mark. Three of those, all by halogens or their atoms, had a stage for which no path to a stable product was found, and the other five were off by 0.8 eV on average (about 80%). These checks, and any counts of repeated searches, are from calculations in our DFT code, another code. The quickest 26 of 28 steps that were searched afresh in both codes had the same sort of outcome, though in one a search found only a part of the path. Their r²SCAN+rVV10 barriers and other energies differed by a mean 0.018 eV (under 2%), and by at most 0.05 eV but for two reaction energies (0.13 and 0.28 eV), whose searches probably found different products. The other 2 weren't compared.", "In a random 44 steps with a whole barrier, a harder search from another seed moved that by a mean 0.04 eV (3%), and lowered no highest saddle by over 0.05 eV, but in two it found only a barrier 0.3 or 0.5 eV (5 or 48%) higher. Of eight with a partial or stray path, it lowered one by 1.05 eV (75% of those barriers' mean). Of 11 with no barrier, it gave a saddle in one. ", "Energies are electronic ones, extrapolated to no smearing, with no zero-point, thermal or entropy terms and no spin–orbit coupling. They hold for this slab and coverage, and the slab's size wasn't varied for this case.", "A lower adsorbed form may still lie nearby. "], "doubts": ["This is one patch of 1.5 nm² of one glass, whose sites differ from each other and from other patches'. It has strained small rings, and hollows about 5 Å deep. Its CH₃ are crowded, so taking one off can also release strain."], "reacting_bonds": {"mechanism_searched": "The reacting Si atom gains F, and the O atom from which it parts gains H. The proton goes by way of a second HF, which takes it and gives up one of its own.", "site_and_mechanism": "by a relay", "bonds_to_form": ["Si74–F114", "F116–H115", "O63–H117"], "bonds_to_break": ["F114–H115", "F116–H117", "Si74–O63"]}, "outcome": "One saddle was found on the path.", "values": [{"quantity": "barrier", "definition": "The energy of the saddle less that of the adsorbed complex. The path itself starts 0.06 eV above the latter, and no barrier between those two was calculated.", "eV": {"r²SCAN+rVV10": 1.03, "CCSD(T) on a cluster": 1.28, "HSE06-D3(BJ)": 1.16, "rev-vdW-DF2": 0.99, "RPBE": 1.25, "ωB97M-V on a cluster": 1.14}, "agreement": "The slab's 3 methods with dispersion span 0.17 eV, or 17% of r²SCAN+rVV10's value.", "zero_point_term_to_add_eV": {"r²SCAN+rVV10": -0.04}}, {"quantity": "saddle's energy from the gas", "definition": "The energy of the saddle less that of the reactants apart. It's negative where the saddle lies below the gas's level.", "eV": {"r²SCAN+rVV10": 0.05, "CCSD(T) on a cluster": 0.49, "HSE06-D3(BJ)": 0.29, "rev-vdW-DF2": 0.08, "RPBE": 0.87, "ωB97M-V on a cluster": 0.3}, "agreement": "The slab's 3 methods with dispersion agree on the sign, and span 0.24 eV. RPBE, without dispersion, has the same sign as r²SCAN+rVV10.", "zero_point_term_to_add_eV": {"r²SCAN+rVV10": 0.1}}, {"quantity": "reverse barrier", "definition": "The energy of the saddle less that of the path's end.", "eV": {"r²SCAN+rVV10": 2.11, "CCSD(T) on a cluster": 2.35, "HSE06-D3(BJ)": 2.2, "rev-vdW-DF2": 2.02, "RPBE": 2.65, "ωB97M-V on a cluster": 2.22}, "agreement": "The slab's 3 methods with dispersion span 0.18 eV, or 9% of r²SCAN+rVV10's value.", "zero_point_term_to_add_eV": {"r²SCAN+rVV10": -0.04}}, {"quantity": "adsorption energy", "definition": "The energy of the adsorbed complex less that of the reactants apart. It's negative where the gas binds, before it reacts. Only places near the reacting sites were searched.", "eV": {"r²SCAN+rVV10": -0.99, "CCSD(T) on a cluster": -0.8, "HSE06-D3(BJ)": -0.87, "rev-vdW-DF2": -0.91, "RPBE": -0.38, "ωB97M-V on a cluster": -0.84}, "agreement": "The slab's 3 methods with dispersion agree on the sign, and span 0.12 eV, or 12% of r²SCAN+rVV10's value. RPBE, without dispersion, has the same sign as r²SCAN+rVV10.", "zero_point_term_to_add_eV": {"r²SCAN+rVV10": 0.14}}, {"quantity": "reaction energy", "definition": "The energy of the products apart less that of the reactants apart. It's negative where the step releases energy. The surface after was relaxed from this path's end, and may not be in its lowest form.", "eV": {"r²SCAN+rVV10": -1.67, "CCSD(T) on a cluster": -1.56, "HSE06-D3(BJ)": -1.58, "rev-vdW-DF2": -1.61, "RPBE": -1.69, "ωB97M-V on a cluster": -1.58}, "agreement": "The slab's 3 methods with dispersion agree on the sign, and span 0.09 eV, or 5% of r²SCAN+rVV10's value. RPBE, without dispersion, has the same sign as r²SCAN+rVV10.", "zero_point_term_to_add_eV": {"r²SCAN+rVV10": 0.07}}, {"quantity": "reaction energy to the lowest product found", "definition": "The same equation's energy, to the lowest product of a separate search over sites and conformers, which a learned potential proposed and DFT relaxed. No path to that product was calculated. This case's series take this value. Its route or site: by a relay. In it Si74 is bonded to F114, O63, O77 and C94; O78 is bonded to H117 and Si71; F114 is bonded to Si74; H117 is bonded to O78.", "eV": {"r²SCAN+rVV10": -1.87, "HSE06-D3(BJ)": -1.81, "rev-vdW-DF2": -1.82, "RPBE": -1.7}, "agreement": "The slab's 3 methods with dispersion agree on the sign, and span 0.06 eV, or 3% of r²SCAN+rVV10's value. RPBE, without dispersion, has the same sign as r²SCAN+rVV10."}, {"quantity": "reaction energy before anything leaves", "definition": "The energy of the path's end less that of the reactants apart.", "eV": {"r²SCAN+rVV10": -2.06, "CCSD(T) on a cluster": -1.86, "HSE06-D3(BJ)": -1.92, "rev-vdW-DF2": -1.94, "RPBE": -1.78, "ωB97M-V on a cluster": -1.92}, "agreement": "The slab's 3 methods with dispersion agree on the sign, and span 0.14 eV, or 7% of r²SCAN+rVV10's value. RPBE, without dispersion, has the same sign as r²SCAN+rVV10.", "zero_point_term_to_add_eV": {"r²SCAN+rVV10": 0.14}}, {"quantity": "desorption energy of what leaves", "definition": "The energy of the products apart less that of the path's end. It includes the surface's relaxation afterwards, and no barrier to it was searched for. In r²SCAN+rVV10 its surface after the step lies 0.20 eV above the lowest product found, so a better way to the gas may need up to that much less.", "eV": {"r²SCAN+rVV10": 0.4, "CCSD(T) on a cluster": 0.31, "HSE06-D3(BJ)": 0.33, "rev-vdW-DF2": 0.33, "RPBE": 0.09, "ωB97M-V on a cluster": 0.34}, "agreement": "The slab's 3 methods with dispersion agree on the sign, and span 0.07 eV, or 18% of r²SCAN+rVV10's value. RPBE, without dispersion, has the same sign as r²SCAN+rVV10.", "zero_point_term_to_add_eV": {"r²SCAN+rVV10": -0.07}}], "rate_constants": {"about": "log₁₀ of rates in s⁻¹ over one saddle at one site, by harmonic transition-state theory. Each takes its method's energies, and r²SCAN+rVV10's quantum vibrations of the atoms that the zero-point terms cover, with those under 50 cm⁻¹ raised to that. The spread is that of the methods with dispersion. It isn't the whole error, since tunnelling, other paths, anharmonic motion and the other atoms' entropy are left out. None is given where a barrier is too low for the theory, or from a molecule that the method binds by under 3kT. They haven't been checked against measurements, and aren't rates of growth or etching.", "tables": [{"of": "From the adsorbed complex over the saddle. The molecule can desorb instead, so this doesn't rank gases by how readily they react.", "rates": [{"celsius": 25, "log10_per_second": {"r²SCAN+rVV10": -5.4, "CCSD(T) on a cluster": -9.6, "HSE06-D3(BJ)": -7.5, "rev-vdW-DF2": -4.6, "RPBE": -9.0, "ωB97M-V on a cluster": -7.1}, "spread_in_decades": 5.0}, {"celsius": 250, "log10_per_second": {"r²SCAN+rVV10": 1.6, "CCSD(T) on a cluster": -0.9, "HSE06-D3(BJ)": 0.3, "rev-vdW-DF2": 2.0, "RPBE": -0.6, "ωB97M-V on a cluster": 0.6}, "spread_in_decades": 2.9}, {"celsius": 600, "log10_per_second": {"r²SCAN+rVV10": 5.1, "CCSD(T) on a cluster": 3.7, "HSE06-D3(BJ)": 4.4, "rev-vdW-DF2": 5.4, "RPBE": 3.9, "ωB97M-V on a cluster": 4.5}, "spread_in_decades": 1.7}]}, {"of": "Backwards from the path's end over the saddle. The molecule can desorb instead, so this doesn't rank gases by how readily they react.", "rates": [{"celsius": 25, "log10_per_second": {"r²SCAN+rVV10": -23.9, "CCSD(T) on a cluster": -27.9, "HSE06-D3(BJ)": -25.4, "rev-vdW-DF2": -22.4, "RPBE": null, "ωB97M-V on a cluster": -25.7}, "spread_in_decades": 5.5}, {"celsius": 250, "log10_per_second": {"r²SCAN+rVV10": -9.2, "CCSD(T) on a cluster": -11.6, "HSE06-D3(BJ)": -10.1, "rev-vdW-DF2": -8.4, "RPBE": null, "ωB97M-V on a cluster": -10.3}, "spread_in_decades": 3.2}, {"celsius": 600, "log10_per_second": {"r²SCAN+rVV10": -1.6, "CCSD(T) on a cluster": -3.0, "HSE06-D3(BJ)": -2.1, "rev-vdW-DF2": -1.1, "RPBE": null, "ωB97M-V on a cluster": -2.2}, "spread_in_decades": 1.9}]}]}, "states": {"about": "All of these are r²SCAN+rVV10's, unless a key names another method. An atom's number is its place in the cell, and a bonded neighbour is any atom within about 1.3 times the sum of the covalent radii, which at a saddle can be a mere contact. Energies count from the surface before the step, with any arriving gas far away. An imaginary wavenumber is from DFT's curvature along a direction that the optimiser's model gave, so its size is roughly a lower limit. Stiff vibrations are the harmonic ones above 1300 cm⁻¹, of the atoms around the reacting bonds alone. A slab's gap and edges are those of the whole thin slab at its k-points, surface states and underside included, so they aren't the material's own. Where a molecule has no bound empty level, its LUMO is a state of its box. The dipole is the whole cell's, and is positive where its positive end is on top. Bader's charges are from VASP's smooth valence density, in basins that critic2 found, and in tests lay up to 0.23 e from those of our DFT code (about 6% of Si's, and 10% of H's). ", "in_order": [{"state": "the surface before the step", "is": "a minimum", "lengths_Å": {"Si74–O63": 1.66}, "stiff_vibrations_per_cm": [1444, 1447, 3038, 3106, 3180], "bonded_neighbours_Å": {"O63": "Si48 1.63, Si74 1.66", "Si74": "O77 1.61, O78 1.64, O63 1.66, C94 1.84"}, "bader_charges_e": {"O63": -1.62, "Si74": 3.13}, "gap_eV": {"r²SCAN+rVV10": 6.14, "HSE06-D3(BJ)": 6.96}, "band_edges_from_the_vacuum_eV": {"r²SCAN+rVV10": {"highest_filled": -7.25, "lowest_empty": -1.11}, "HSE06-D3(BJ)": {"highest_filled": -7.94, "lowest_empty": -0.98}}, "dipole_e_Å": 0.11, "angles_deg": {"Si74–O63–Si48": 126}}, {"state": "the first arriving gas", "is": "a molecule of HF", "lengths_Å": {"F114–H115": 0.92}, "stiff_vibrations_per_cm": [4055], "bonded_neighbours_Å": {"F114": "H115 0.92", "H115": "F114 0.92"}, "bader_charges_e": {"F114": -0.77, "H115": 0.77}, "homo_lumo_gap_eV": {"r²SCAN+rVV10": 9.72, "HSE06-D3(BJ)": 10.73}}, {"state": "the second arriving gas", "is": "a molecule of HF", "lengths_Å": {"F116–H117": 0.92}, "stiff_vibrations_per_cm": [4055], "bonded_neighbours_Å": {"F116": "H117 0.92", "H117": "F116 0.92"}, "bader_charges_e": {"F116": -0.77, "H117": 0.77}, "homo_lumo_gap_eV": {"r²SCAN+rVV10": 9.72, "HSE06-D3(BJ)": 10.73}}, {"state": "the adsorbed complex", "is": "a minimum off the path, the lowest that was found with the gas whole, which may lie at another site", "energy_eV": -0.99, "lengths_Å": {"F116–H115": 1.65, "F114–H115": 0.94, "F116–H117": 0.96, "H117–O77": 1.59, "H117–Si74": 2.69}, "stiff_vibrations_per_cm": [1444, 1446, 3038, 3110, 3174, 3180, 3671], "bonded_neighbours_Å": {"Si74": "O78 1.63, O77 1.64, O63 1.66, C94 1.83", "O77": "Si69 1.64, Si74 1.64", "F114": "H115 0.94", "H115": "F114 0.94", "F116": "H117 0.96", "H117": "F116 0.96"}, "bader_charges_e": {"Si74": 3.12, "O77": -1.62, "F114": -0.82, "H115": 0.79, "F116": -0.8, "H117": 0.76, "sum over the atoms from the gas": -0.06}, "gap_eV": {"r²SCAN+rVV10": 6.15, "HSE06-D3(BJ)": 7.01}, "dipole_e_Å": 0.03}, {"state": "the path's start", "is": "a minimum", "energy_eV": -0.92, "lengths_Å": {"Si74–F114": 4.76, "F116–H115": 1.64, "O63–H117": 1.61, "F114–H115": 0.94, "F116–H117": 0.96, "Si74–O63": 1.7}}, {"state": "the saddle", "is": "a saddle", "energy_eV": 0.05, "lengths_Å": {"Si74–F114": 1.98, "F116–H115": 1.1, "O63–H117": 1.09, "F114–H115": 1.19, "F116–H117": 1.3, "Si74–O63": 1.84}, "angles_deg": {"H115–F114–Si74": 117, "O63–Si74–F114": 79, "F114–H115–F116": 158, "H117–F116–H115": 80, "F116–H117–O63": 168, "Si74–O63–H117": 114}, "imaginary_wavenumber_per_cm": 352, "stiff_vibrations_per_cm": [1439, 1449, 1456, 1712, 2216, 3039, 3125, 3168], "bonded_neighbours_Å": {"O63": "H117 1.09, Si48 1.68, Si74 1.84", "Si74": "O77 1.61, O78 1.69, O63 1.84, C94 1.86, F114 1.98", "F114": "H115 1.19, Si74 1.98", "H115": "F116 1.10, F114 1.19", "F116": "H115 1.10", "H117": "O63 1.09"}, "bader_charges_e": {"O63": -1.56, "Si74": 3.11, "F114": -0.82, "H115": 0.74, "F116": -0.76, "H117": 0.7}, "gap_eV": {"r²SCAN+rVV10": 6.08, "HSE06-D3(BJ)": 6.95}, "dipole_e_Å": -0.07}, {"state": "the path's end", "is": "a minimum", "energy_eV": -2.06, "lengths_Å": {"Si74–F114": 1.62, "F116–H115": 0.94, "O63–H117": 0.97, "F114–H115": 1.76, "F116–H117": 1.93, "Si74–O63": 4.29}, "stiff_vibrations_per_cm": [1442, 1447, 3035, 3113, 3131, 3706, 3753], "bonded_neighbours_Å": {"O63": "H117 0.97, Si48 1.61", "Si74": "O78 1.60, O77 1.62, F114 1.62, C94 1.84", "F114": "Si74 1.62", "H115": "F116 0.94", "F116": "H115 0.94", "H117": "O63 0.97"}, "bader_charges_e": {"O63": -1.52, "Si74": 3.14, "F114": -0.85, "H115": 0.78, "F116": -0.8, "H117": 0.72}, "gap_eV": {"r²SCAN+rVV10": 5.92, "HSE06-D3(BJ)": 6.71}, "dipole_e_Å": 0.2}, {"state": "the surface after the step", "is": "a minimum", "lengths_Å": {"Si74–F114": 1.59, "O63–H117": 0.97, "Si74–O63": 4.07}, "stiff_vibrations_per_cm": [1443, 1448, 3035, 3111, 3135, 3749], "bonded_neighbours_Å": {"O63": "H117 0.97, Si48 1.62", "Si74": "F114 1.59, O78 1.61, O77 1.64, C94 1.84", "F114": "Si74 1.59", "H117": "O63 0.97"}, "bader_charges_e": {"O63": -1.46, "Si74": 3.14, "F114": -0.85, "H117": 0.66}, "gap_eV": {"r²SCAN+rVV10": 5.95, "HSE06-D3(BJ)": 6.75}, "band_edges_from_the_vacuum_eV": {"r²SCAN+rVV10": {"highest_filled": -7.0, "lowest_empty": -1.05}, "HSE06-D3(BJ)": {"highest_filled": -7.67, "lowest_empty": -0.93}}, "dipole_e_Å": 0.16}, {"state": "the leaving gas", "is": "a molecule of HF", "lengths_Å": {"F116–H115": 0.92}, "stiff_vibrations_per_cm": [4045], "bonded_neighbours_Å": {"H115": "F116 0.92", "F116": "H115 0.92"}, "bader_charges_e": {"H115": 0.76, "F116": -0.76}, "homo_lumo_gap_eV": {"r²SCAN+rVV10": 9.72, "HSE06-D3(BJ)": 10.72}}]}, "structures": {"about": "Positions in Å of the reacting groups and the atoms that hold them, with the vacuum along +z. The minima and saddles are r²SCAN+rVV10's. The slab is periodic in its plane, so two bonded atoms may be printed a cell apart.", "the path's start": "Si48 7.58 2.39 11.99; O63 6.99 2.73 13.50; Si74 7.32 1.82 14.89; O77 6.18 0.68 14.90; O78 8.74 1.01 14.82; C94 7.03 2.79 16.42; F114 3.53 4.65 15.45; H115 3.88 4.37 14.62; F116 4.70 3.86 13.29; H117 5.56 3.46 13.42", "the saddle": "Si48 7.63 2.39 11.94; O63 6.97 2.73 13.45; Si74 7.22 1.88 15.07; O77 6.16 0.67 15.04; O78 8.60 1.02 14.60; C94 7.74 2.51 16.73; F114 5.65 3.03 15.47; H115 5.04 3.47 14.55; F116 4.85 3.80 13.52; H117 6.03 3.27 13.38", "the path's end": "Si48 7.49 2.57 11.97; O63 6.78 3.34 13.19; Si74 8.07 0.57 16.21; O77 6.99 0.27 15.05; O78 9.57 0.36 15.69; C94 7.78 -0.28 17.81; F114 7.79 2.14 16.50; H115 6.22 2.64 15.87; F116 5.39 2.83 15.50; H117 6.03 2.99 13.69"}, "run_times": ["search for the lowest product with the learned potential PET-MAD and D3(BJ), 2 runs (115 to 117 atoms): 479 to 744 s each on 16 vCPUs (AMD EPYC, Intel Xeon).", "search for the step's paths with the learned potential PET-MAD and D3(BJ) (117 atoms): 3,124 s on 16 vCPUs (AMD EPYC).", "starts for a second search with the learned potential PET-MAD and D3(BJ) (117 atoms): 500 s on 8 vCPUs (AMD EPYC).", "searches for saddles and their ends with a learned potential, and not DFT (117 atoms): 108 s on one shared H100.", "single points on a second search's paths with the learned potential PET-MAD and D3(BJ) (117 atoms): 261 s on 4 vCPUs (AMD EPYC).", "first guesses at the step's saddles with the learned potential PET-MAD and D3(BJ) (115 atoms): 577 s on 16 vCPUs (AMD EPYC).", "relaxations with a learned potential, and not DFT (115 atoms): 58 s on one shared H100.", "checks of the proposed structures with the learned potential PET-MAD and D3(BJ) (115 atoms): 40 s on 8 vCPUs (AMD EPYC).", "search for adsorbed complexes with the learned potential PET-MAD and D3(BJ), 2 runs (117 atoms): 482 to 624 s each on 16 vCPUs (Intel Xeon).", "single points of a molecule or a capped cluster in HSE06-D3(BJ), ωB97M-V, r²SCAN+rVV10, in a triple-zeta basis, in PySCF, 7 runs (2 to 18 atoms): 8 to 131 s each on 8 vCPUs (AMD EPYC, Intel Xeon).", "CCSD(T) of a molecule or a capped cluster in a triple-zeta basis, with MP2 in a quadruple-zeta one, in PySCF, 3 runs (2 to 14 atoms): 6 to 130 s each on 8 vCPUs (AMD EPYC, Intel Xeon).", "CCSD(T) of a molecule or a capped cluster in a triple-zeta basis, with MP2 in a quadruple-zeta one, in PySCF, 4 runs (16 to 18 atoms): 247 to 588 s each on 16 vCPUs (AMD EPYC)."]}